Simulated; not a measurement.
{"material": "Ir(111) on GeO₂(101) (rutile structure)", "family": "metal films on oxides and halides", "design": {"metal": "Ir(111)", "substrate": "r-GeO2(101)"}, "interface": "Ir(111) on GeO₂(101) (rutile structure)", "metal_structure": "fcc", "model": "A clean film on a clean face, at 0 K. It is strained to a common cell with at least six of its atoms to a layer, and never to a smaller one or a multiple of that, even where the two lattices match, so it usually meets the face at many different sites. The work of adhesion is the work to part them, or twice the metal's surface energy if that is less. The contact angle follows from it by the Young–Dupré equation.", "method": "r²SCAN+rVV10 with PAW at 450 eV, in the DFT code. The learned potential PET-MAD searched for the face's reconstruction and the film's placing, and DFT relaxed the lowest that it found, with the ceramic's lower half held and the film's outer layers rigid. There is no dipole correction. Each material's crystal and surface energy, and an insulator's band edges, were calculated once beforehand, and aren't among this design's timed runs.", "check_against_measurements": {"summary": "The work of adhesion was compared with published wetting, mostly read at second hand (Harding 1970, Ogino 1973, Li 1992, Gladkikh 2015, and others). Nearly all is of liquid drops, whose works were divided by 0.78, the median ratio of the liquids' measured tensions to the calculated surface energies. On 46 pairs, changes were 0.73 J/m² off, against 0.84 for predicting none, but changes of substrate alone were no better than predicting none, and Fe, Co and Ni on silica came out about 1 J/m² too low. So the least change is supported only for a change of metal. A single contact angle, fitted to all pairs, does better, at 0.60. Pairs that reacted in the laboratory were left out, though some are allowed here, such as Ti on MgO. The angle was not scored, and the height and the barrier are unchecked. Three pairs that were found later, on Y₂O₃ and BaTiO₃, were missed by 0.4 to 0.6 J/m², and leave those figures nearly as they are. Only 16 of the listed crystals were compared, so the rest are unchecked, as are films of Sb, Bi and compounds.", "properties": {"work of adhesion": {"bar": "missed, with an error in a change of 0.73 J/m² where at most 0.45 was allowed, and 73% of signs right where 80% were needed", "least_change_taken_as_resolved": "0.8 J/m²"}}, "failed": {"a work of adhesion's change between two substrates": "an error in a change of 0.68 J/m², against a bar of 0.45 and 0.60 for predicting no change"}}, "warnings": ["A barrier below about 1 eV may be no barrier at all, since r²SCAN's Fermi level stops near its own conduction edge, which lies up to 0.8 eV below HSE06's."], "work_of_adhesion_J_per_m2": 1.48, "work_to_part_J_per_m2": 1.48, "work_to_part_before_sides_relax_J_per_m2": 3.04, "work_to_part_by_PET_MAD_J_per_m2": 0.89, "given_back_as_sides_relax_J_per_m2": {"film": 0.11, "ceramic": 1.45}, "contact_angle_degrees": 119, "metal_surface_energy_J_per_m2": 2.91, "ceramic_surface_energy_mean_of_both_faces_J_per_m2": 2.03, "first_layer_above_highest_ceramic_atom_angstrom": 1.82, "first_layer_to_nearest_ceramic_atom": {"Ir–O": {"least_angstrom": 2.02, "mean_angstrom": 2.46, "film_atoms": 15, "film_atoms_near_the_least": 9, "near_means_within_angstrom": 0.35}, "Ir–Ge": {"least_angstrom": 2.53, "mean_angstrom": 3.03, "film_atoms": 15, "film_atoms_near_the_least": 4, "near_means_within_angstrom": 0.35}}, "in_the_top_angstrom_of_a_cell_of_the_bare_face": "2 O and 2 Ge", "area_angstrom2": 92.4, "film_principal_strains": [0.0131, -0.0453], "angle_as_laid_between_film_shortest_in_plane_bond_and_face_shortest_repeat_degrees": 7.6, "k_mesh": [4, 2, 1], "electron_barrier_with_HSE06_edges_eV": 0.97, "ceramic_HSE06_gap_on_its_mesh_eV": 3.82, "barrier_range_over_the_middle_atoms_eV": 0.89, "barrier_definition": "The bulk's HSE06 conduction edge, lined up on the electrostatic potential at the slab's middle atoms, less the slab's r²SCAN+rVV10 Fermi level. The range is the span of those atoms' line-ups. That span is between single sites of a thin, relaxed slab, and isn't the mean's error. In 173 test designs the innermost atoms alone moved the mean by at most about 0.25 eV.", "bulk_HSE06_and_r2SCAN_edges_seconds_on_16_CPUs": 10, "structure_relaxed_by_PET_MAD": {"cell_angstrom": [[-5.251, 4.398, 0.0], [-10.501, -8.795, 0.0], [0.0, 0.0, 28.522]], "elements": ["O", "O", "O", "O", "O", "O", "O", "O", "Ge", "Ge", "Ge", "Ge", "Ge", "Ge", "Ge", "Ge", "O", "O", "O", "O", "O", "O", "O", "O", "O", "O", "O", "O", "O", "O", "O", "O", "Ge", "Ge", "Ge", "Ge", "Ge", "Ge", "Ge", "Ge", "O", "O", "O", "O", "O", "O", "O", "O", "O", "O", "O", "O", "O", "O", "O", "O", "Ge", "Ge", "Ge", "Ge", "Ge", "Ge", "Ge", "Ge", "O", "O", "O", "O", "O", "O", "O", "O", "O", "O", "O", "O", "O", "O", "O", "O", "Ge", "Ge", "Ge", "Ge", "Ge", "Ge", "Ge", "Ge", "O", "O", "O", "O", "O", "O", "O", "O", "Ir", "Ir", "Ir", "Ir", "Ir", "Ir", "Ir", "Ir", "Ir", "Ir", "Ir", "Ir", "Ir", "Ir", "Ir", "Ir", "Ir", "Ir", "Ir", "Ir", "Ir", "Ir", "Ir", "Ir", "Ir", "Ir", "Ir", "Ir", "Ir", "Ir", "Ir", "Ir", "Ir", "Ir", "Ir", "Ir", "Ir", "Ir", "Ir", "Ir", "Ir", "Ir", "Ir", "Ir", "Ir", "Ir", "Ir", "Ir", "Ir", "Ir", "Ir", "Ir", "Ir", "Ir", "Ir", "Ir", "Ir", "Ir", "Ir", "Ir"], "positions_angstrom": [[-9.733, -1.453, 5.5], [-9.733, -5.85, 5.5], [-4.482, 2.945, 5.5], [-4.482, -1.453, 5.5], [-7.107, -0.744, 5.5], [-7.107, -5.141, 5.5], [-12.358, -5.141, 5.5], [-1.856, -0.744, 5.5], [-5.96, -1.858, 6.359], [-11.21, -1.858, 6.359], [-11.21, -6.256, 6.359], [-5.96, 2.539, 6.359], [-8.584, -4.736, 6.359], [-13.835, -4.736, 6.359], [-3.334, -0.338, 6.359], [-8.584, -0.338, 6.359], [-7.234, -2.987, 7.022], [-12.485, -2.987, 7.022], [-1.984, 1.41, 7.022], [-7.234, 1.41, 7.022], [-9.86, -3.606, 7.022], [-9.86, -8.004, 7.022], [-4.609, 0.791, 7.022], [-4.609, -3.606, 7.022], [-5.839, -1.297, 8.082], [-11.09, -1.297, 8.082], [-11.09, -5.695, 8.082], [-5.839, 3.101, 8.082], [-8.464, -0.901, 8.081], [-8.464, -5.298, 8.081], [-13.715, -5.298, 8.081], [-3.214, -0.901, 8.081], [-7.322, -2.256, 8.756], [-12.573, -2.256, 8.756], [-12.573, -6.653, 8.756], [-7.322, 2.142, 8.756], [-9.948, -4.34, 8.756], [-15.198, -4.34, 8.756], [-4.697, 0.057, 8.756], [-9.948, 0.057, 8.756], [-8.826, -3.053, 9.501], [-14.077, -3.053, 9.501], [-3.576, 1.344, 9.501], [-8.826, 1.344, 9.501], [-6.201, -3.543, 9.501], [-11.452, -3.543, 9.501], [-11.452, -7.941, 9.501], [-6.201, 0.854, 9.501], [-7.394, -1.355, 10.419], [-7.409, -5.755, 10.498], [-12.646, -5.779, 10.46], [-2.1, -1.352, 10.429], [-10.033, -0.832, 10.453], [-10.027, -5.236, 10.475], [-4.747, 3.559, 10.469], [-4.739, -0.835, 10.417], [-8.899, -2.161, 11.18], [-8.93, -6.601, 11.225], [-3.653, 2.209, 11.191], [-3.607, -2.162, 11.1], [-6.327, -4.397, 11.176], [-11.567, -4.441, 11.19], [-0.965, 0.007, 11.169], [-6.24, -0.018, 11.133], [-7.796, -3.488, 12.015], [-13.07, -3.59, 11.947], [-2.496, 0.813, 11.852], [-7.727, 0.889, 11.842], [-10.473, -3.0, 11.846], [-10.428, -7.431, 11.983], [-5.101, 1.297, 11.973], [-5.085, -3.076, 11.829], [-6.332, -0.922, 12.716], [-6.312, -5.059, 12.963], [-11.569, -5.205, 12.95], [-1.102, -0.941, 12.905], [-8.992, -1.329, 12.89], [-8.994, -5.71, 12.933], [-3.65, 2.926, 12.92], [-3.665, -1.346, 12.803], [-10.804, -2.208, 13.434], [-10.482, -6.58, 13.79], [-5.243, 2.164, 13.684], [-5.145, -2.234, 13.41], [-8.037, -4.346, 13.764], [-13.126, -4.438, 13.734], [-2.561, 0.038, 13.473], [-7.87, 0.005, 13.416], [-6.439, -2.583, 14.5], [-12.379, -2.734, 14.264], [-12.061, -7.524, 14.348], [-6.58, 0.938, 14.349], [-9.832, -3.308, 14.401], [-14.802, -3.816, 14.313], [-3.967, 0.394, 14.526], [-9.182, 0.935, 14.304], [-8.779, 1.131, 16.378], [-11.576, 4.674, 16.373], [-9.103, 3.763, 16.398], [-10.789, -0.68, 16.482], [-13.616, 2.903, 16.464], [-11.222, 1.973, 16.448], [-12.826, -2.429, 16.336], [-15.615, 1.103, 16.4], [-13.218, 0.158, 16.326], [-14.993, -4.149, 16.342], [-17.815, -0.656, 16.268], [-15.362, -1.552, 16.291], [-17.141, -5.902, 16.446], [-19.976, -2.374, 16.011], [-17.47, -3.263, 16.415], [-9.642, 2.327, 18.561], [-7.21, 1.429, 18.619], [-10.002, 4.955, 18.621], [-11.746, 0.541, 18.643], [-9.288, -0.337, 18.651], [-12.074, 3.206, 18.599], [-13.828, -1.25, 18.559], [-11.381, -2.128, 18.607], [-14.181, 1.385, 18.629], [-15.928, -2.972, 18.586], [-13.484, -3.879, 18.577], [-16.278, -0.344, 18.582], [-18.036, -4.717, 18.606], [-15.546, -5.612, 18.537], [-18.381, -2.105, 18.598], [-10.581, 3.496, 20.808], [-8.131, 2.616, 20.808], [-5.68, 1.737, 20.808], [-12.681, 1.737, 20.808], [-10.231, 0.857, 20.808], [-7.781, -0.022, 20.808], [-14.781, -0.022, 20.808], [-12.331, -0.902, 20.808], [-9.881, -1.781, 20.808], [-16.882, -1.781, 20.808], [-14.431, -2.661, 20.808], [-11.981, -3.54, 20.808], [-18.982, -3.54, 20.808], [-16.532, -4.42, 20.808], [-14.081, -5.299, 20.808], [-8.714, 1.15, 23.022], [-11.514, 4.668, 23.022], [-9.064, 3.789, 23.022], [-10.814, -0.609, 23.022], [-13.615, 2.909, 23.022], [-11.164, 2.03, 23.022], [-12.914, -2.368, 23.022], [-15.715, 1.15, 23.022], [-13.264, 0.271, 23.022], [-15.015, -4.127, 23.022], [-17.815, -0.609, 23.022], [-15.365, -1.488, 23.022], [-17.115, -5.886, 23.022], [-19.915, -2.368, 23.022], [-17.465, -3.247, 23.022]]}, "structure_relaxed_by_DFT": {"cell_angstrom": [[-5.251, 4.398, 0.0], [-10.501, -8.795, 0.0], [0.0, 0.0, 28.522]], "elements": ["O", "O", "O", "O", "O", "O", "O", "O", "Ge", "Ge", "Ge", "Ge", "Ge", "Ge", "Ge", "Ge", "O", "O", "O", "O", "O", "O", "O", "O", "O", "O", "O", "O", "O", "O", "O", "O", "Ge", "Ge", "Ge", "Ge", "Ge", "Ge", "Ge", "Ge", "O", "O", "O", "O", "O", "O", "O", "O", "O", "O", "O", "O", "O", "O", "O", "O", "Ge", "Ge", "Ge", "Ge", "Ge", "Ge", "Ge", "Ge", "O", "O", "O", "O", "O", "O", "O", "O", "O", "O", "O", "O", "O", "O", "O", "O", "Ge", "Ge", "Ge", "Ge", "Ge", "Ge", "Ge", "Ge", "O", "O", "O", "O", "O", "O", "O", "O", "Ir", "Ir", "Ir", "Ir", "Ir", "Ir", "Ir", "Ir", "Ir", "Ir", "Ir", "Ir", "Ir", "Ir", "Ir", "Ir", "Ir", "Ir", "Ir", "Ir", "Ir", "Ir", "Ir", "Ir", "Ir", "Ir", "Ir", "Ir", "Ir", "Ir", "Ir", "Ir", "Ir", "Ir", "Ir", "Ir", "Ir", "Ir", "Ir", "Ir", "Ir", "Ir", "Ir", "Ir", "Ir", "Ir", "Ir", "Ir", "Ir", "Ir", "Ir", "Ir", "Ir", "Ir", "Ir", "Ir", "Ir", "Ir", "Ir", "Ir"], "positions_angstrom": [[-9.733, -1.453, 5.5], [-9.733, -5.85, 5.5], [-4.482, 2.945, 5.5], [-4.482, -1.453, 5.5], [-7.107, -0.744, 5.5], [-7.107, -5.141, 5.5], [-12.358, -5.141, 5.5], [-1.856, -0.744, 5.5], [-5.96, -1.858, 6.359], [-11.21, -1.858, 6.359], [-11.21, -6.256, 6.359], [-5.96, 2.539, 6.359], [-8.584, -4.736, 6.359], [-13.835, -4.736, 6.359], [-3.334, -0.338, 6.359], [-8.584, -0.338, 6.359], [-7.234, -2.987, 7.022], [-12.485, -2.987, 7.022], [-1.984, 1.41, 7.022], [-7.234, 1.41, 7.022], [-9.86, -3.606, 7.022], [-9.86, -8.004, 7.022], [-4.609, 0.791, 7.022], [-4.609, -3.606, 7.022], [-5.839, -1.297, 8.082], [-11.09, -1.297, 8.082], [-11.09, -5.695, 8.082], [-5.839, 3.101, 8.082], [-8.464, -0.901, 8.081], [-8.464, -5.298, 8.081], [-13.715, -5.298, 8.081], [-3.214, -0.901, 8.081], [-7.322, -2.256, 8.756], [-12.573, -2.256, 8.756], [-12.573, -6.653, 8.756], [-7.322, 2.142, 8.756], [-9.948, -4.34, 8.756], [-15.198, -4.34, 8.756], [-4.697, 0.057, 8.756], [-9.948, 0.057, 8.756], [-8.826, -3.053, 9.501], [-14.077, -3.053, 9.501], [-3.576, 1.344, 9.501], [-8.826, 1.344, 9.501], [-6.201, -3.543, 9.501], [-11.452, -3.543, 9.501], [-11.452, -7.941, 9.501], [-6.201, 0.854, 9.501], [-7.394, -1.353, 10.417], [-7.409, -5.748, 10.477], [-12.639, -5.778, 10.447], [-2.098, -1.355, 10.414], [-10.033, -0.829, 10.436], [-10.021, -5.23, 10.46], [-4.741, 3.551, 10.454], [-4.742, -0.842, 10.405], [-8.909, -2.157, 11.181], [-8.918, -6.604, 11.23], [-3.636, 2.202, 11.2], [-3.598, -2.17, 11.106], [-6.326, -4.394, 11.18], [-11.557, -4.433, 11.2], [-0.95, 0.005, 11.178], [-6.234, -0.01, 11.148], [-7.816, -3.484, 12.001], [-13.073, -3.599, 11.927], [-2.494, 0.797, 11.84], [-7.733, 0.874, 11.846], [-10.492, -2.971, 11.831], [-10.428, -7.423, 11.95], [-5.096, 1.3, 11.963], [-5.098, -3.068, 11.811], [-6.326, -0.908, 12.736], [-6.333, -5.055, 12.933], [-11.566, -5.212, 12.919], [-1.082, -0.952, 12.879], [-9.011, -1.311, 12.874], [-8.991, -5.71, 12.903], [-3.636, 2.913, 12.923], [-3.668, -1.345, 12.772], [-10.776, -2.169, 13.447], [-10.47, -6.572, 13.777], [-5.21, 2.165, 13.692], [-5.149, -2.23, 13.396], [-8.057, -4.323, 13.739], [-13.102, -4.446, 13.752], [-2.547, 0.005, 13.466], [-7.871, -0.001, 13.449], [-6.476, -2.669, 14.409], [-12.37, -2.722, 14.221], [-12.064, -7.516, 14.278], [-6.586, 1.002, 14.328], [-9.81, -3.37, 14.295], [-14.802, -3.817, 14.242], [-3.982, 0.397, 14.465], [-9.188, 0.973, 14.262], [-8.792, 1.111, 16.329], [-11.584, 4.644, 16.32], [-9.109, 3.766, 16.297], [-10.807, -0.696, 16.361], [-13.626, 2.896, 16.346], [-11.243, 1.957, 16.359], [-12.842, -2.434, 16.275], [-15.624, 1.088, 16.318], [-13.224, 0.147, 16.268], [-14.994, -4.144, 16.274], [-17.822, -0.666, 16.222], [-15.371, -1.537, 16.219], [-17.172, -5.906, 16.315], [-19.973, -2.362, 16.109], [-17.464, -3.259, 16.328], [-9.664, 2.326, 18.471], [-7.228, 1.425, 18.518], [-10.022, 4.946, 18.532], [-11.758, 0.533, 18.541], [-9.304, -0.341, 18.532], [-12.101, 3.197, 18.497], [-13.855, -1.255, 18.462], [-11.398, -2.125, 18.506], [-14.191, 1.398, 18.53], [-15.951, -2.979, 18.492], [-13.496, -3.875, 18.482], [-16.297, -0.347, 18.484], [-18.055, -4.737, 18.482], [-15.58, -5.619, 18.424], [-18.41, -2.109, 18.502], [-10.594, 3.489, 20.717], [-8.144, 2.61, 20.717], [-5.694, 1.73, 20.717], [-12.694, 1.73, 20.717], [-10.244, 0.851, 20.717], [-7.794, -0.029, 20.717], [-14.795, -0.029, 20.717], [-12.344, -0.908, 20.717], [-9.894, -1.788, 20.717], [-16.895, -1.788, 20.717], [-14.445, -2.668, 20.717], [-11.994, -3.547, 20.717], [-18.995, -3.547, 20.717], [-16.545, -4.426, 20.717], [-14.095, -5.306, 20.717], [-8.727, 1.144, 22.931], [-11.528, 4.662, 22.931], [-9.077, 3.782, 22.931], [-10.828, -0.615, 22.931], [-13.628, 2.903, 22.931], [-11.178, 2.023, 22.931], [-12.928, -2.374, 22.931], [-15.728, 1.144, 22.931], [-13.278, 0.264, 22.931], [-15.028, -4.133, 22.931], [-17.828, -0.615, 22.931], [-15.378, -1.495, 22.931], [-17.128, -5.892, 22.931], [-19.928, -2.374, 22.931], [-17.478, -3.254, 22.931]]}, "run_times": ["search of a film's placings with PET-MAD (156 atoms): 110 s on 16 vCPUs (Intel Xeon).", "r²SCAN+rVV10 relaxation of a slab, 5 runs (60 to 156 atoms): 44 to 1,209 s each on 16 vCPUs (AMD EPYC).", "r²SCAN+rVV10 levels of a slab (156 atoms): 438 s on 16 vCPUs (Intel Xeon)."]}